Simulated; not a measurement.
{"formula": "PbZr(BO3)2", "space_group": "R-3c", "property": "refractive index and optical absorption", "method": {"name": "r²SCAN by independent particles, moved to HSE06's gap, without excitons, local fields, phonons or spin–orbit coupling", "program": "dft", "known_error": "In our tests on 54 crystals with direct gaps over 1.2 eV, it missed the refractive index measured below the gap by 3% on average, while Abbe numbers were about a quarter too high, and absorption near the edge was often only half the measured."}, "notes": ["If p, d or f levels of Pb form a band edge, spin–orbit coupling mixes them, which can brighten a weak or forbidden transition, though not one that parity forbids, and can shrink the spread between polarisations.", "The onsets share the error of HSE06's gap. In our tests on 56 compounds of Tl, Pb or Bi, HSE06 without spin–orbit coupling missed the measured gap by 0.5 eV on average, and was usually too wide.", "Coordinates of k are in the reciprocal axes of the conventional cell.", "The remaining notes are on the crystal's structure and ground state.", "The gap in r²SCAN is typically 20 to 30% too narrow, by our tests.", "With spin–orbit coupling a gap in r²SCAN is usually too narrow, so it needn't be nearer the real one than the gap without."], "caution": "Some of these results are doubtful; see the notes after them.", "structure": {"cell": {"a": 5.066, "c": 33.637}, "sites": [["Pb", "6a", 0, 0, 0.25], ["Zr", "6b", 0, 0, 0], ["B", "12c", 0, 0, 0.1303], ["O", "36f", 0.0375, 0.4296, 0.2965]], "relaxed_in": "r²SCAN", "starting_structure": "a calculated one from the Open Quantum Materials Database"}, "values": {"refractive_index_at_long_wavelengths": 1.94, "electronic_permittivity": 3.76, "refractive_index_at_589_nm": 1.98, "refractive_index_at_589_nm_by_polarisation": {"across c": 2.0, "along c": 1.93}, "birefringence_at_long_wavelengths": 0.068, "birefringence_at_589_nm": 0.071, "abbe_number": 34, "onset_of_direct_absorption_at_1_per_μm_eV": 5.6, "onset_above_band_gap_eV": 0.12, "onset_of_direct_absorption_at_10_per_μm_eV": 5.73, "direct_absorption_at_589_nm_per_μm": 0, "efficiency_of_an_ideal_solar_cell_0.5_μm_thick_by_direct_absorption_percent": 0.0}, "ground_state": {"method": "r²SCAN", "program": "dft", "energy_above_hull_meV_per_atom": 10, "magnetic_order": "none"}, "notes_on_the_results": {"notes": ["Every transition is moved up by 0.94 eV, which makes the least direct gap 5.60 eV, as in HSE06. The band gap in HSE06 is 5.48 eV, and without phonons nothing is absorbed between the two.", "The transition across r²SCAN's least direct gap, at a point near k = (0.18, 0.23, 0.09), is weak: its Kane energy 2|p|²/m is 0.48 eV, as a mean over polarisations (0.72 across c and 0.00 along c). The first transition at that point whose mean Kane energy is 1 eV or more lies 1.05 eV higher.", "Some polarisation reaches 1 per μm at 5.60 eV, and at 5.69 eV all of them do, a spread of 0.09 eV. By axis, it is first reached at 5.60 eV across c and 5.69 eV along c.", "Up to 13 eV, the mean ε₂, smoothed by 0.1 eV, has peaks of 7.1 at 7.2 eV, 3.2 at 9.8 eV and 3.2 at 10.7 eV.", "Spin–orbit coupling, which is left out, narrows the least direct gap by 0.58 eV, and may move the onsets by as much."]}, "run_times": {"this_property": ["HSE06 single point with band energies (20 atoms, 25 k-points, bands at 5 k-points): 25 s on 16 vCPUs (Intel Xeon).", "r²SCAN single point with independent-particle optics (20 atoms, 100 k-points, 134 bands, k·p interpolation between the k-points): 54 s on 4 vCPUs (Intel Xeon).", "r²SCAN single point with independent-particle optics (20 atoms, 100 k-points, 1 k-point for the optics, 47 empty bands): 17 s on 4 vCPUs (Intel Xeon).", "Together these used 11 vCPU-minutes."]}}